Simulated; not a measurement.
{"formula": "Si2(CN2)N2", "space_group": "Aea2", "property": "core-level binding energy in X-ray photoemission", "of": {"line": "C 1s"}, "method": {"name": "HSE06 without the valence electrons' spin–orbit coupling, with a core electron taken out of one atom in a supercell of 84 atoms, and the valence electrons relaxed (ΔSCF)", "program": "dft", "known_error": "In our tests without moments, this calculation in HSE06 missed 25 measured lines of B to Ti by 0.45 eV on average, mostly on the low side."}, "notes": ["The hole leaves the supercell charged. The DFT code adds 0.61 eV for its periodic images, with the electrons' permittivity of 2.8 to 4.3 that it gives in r²SCAN.", "Counted from the valence band's top, an energy tells as much of that top as of the atom's charge, and a spectrum that is counted from the Fermi level would lie higher.", "The energies are the calculation's own, with no measured line to set their scale. In the supercell, the DFT code's search for a lower state of the electrons was off. Satellites, vibrations and surfaces are left out.", "The remaining notes are on the crystal's structure and ground state.", "The gap in r²SCAN is typically 20 to 30% too narrow, by our tests."], "structure": {"cell": {"a": 5.469, "b": 13.925, "c": 4.85}, "sites": [["Si", "8b", 0.0971, 0.2023, 0], ["C", "4a", 0, 0, 0.0489], ["N", "8b", 0.0286, 0.0856, 0.0551], ["N", "8b", 0.1257, 0.2281, 0.6543]], "relaxed_in": "r²SCAN", "starting_structure": "a calculated one from the Materials Project"}, "values": {"binding_energy_from_the_valence_band_top_eV": 284.97, "counted_from": "the valence band's top"}, "ground_state": {"method": "r²SCAN", "program": "dft", "energy_above_hull_meV_per_atom": 85, "magnetic_order": "none"}, "notes_on_the_results": {"notes": ["The same calculation in plain r²SCAN gives 285.80 eV. Part of that difference is the core's own, and alike in all of the element's crystals."]}, "run_times": {"this_property": ["HSE06 single point (14 atoms, 24 k-points): 15 s on 16 vCPUs (AMD EPYC).", "r²SCAN DFPT permittivity and Born charges with their ground state (14 atoms, 75 k-points, 75-point k-mesh for the density and further k-points of its own for the field's response): 10 s on 16 vCPUs (AMD EPYC).", "pydefect, image-charge correction: 2 s on 4 vCPUs (AMD EPYC).", "HSE06 ΔSCF core-level binding energy from a ground state and a spin-polarised core-hole run (84 atoms, 4 k-points): 10 min on 32 vCPUs (AMD EPYC).", "r²SCAN single point (14 atoms, 24 k-points): 6 s on 4 vCPUs (AMD EPYC).", "r²SCAN ΔSCF core-level binding energy from a ground state and a spin-polarised core-hole run (84 atoms, 4 k-points): 75 s on 16 vCPUs (AMD EPYC).", "Together these used 5.9 vCPU-hours."]}}